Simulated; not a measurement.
{"formula": "InGaP2", "space_group": "R3m", "property": "point defect", "of": {"defect": "P on In's site"}, "method": {"name": "r²SCAN supercell at one k-point, searched from several starting structures in PBEsol, corrected for its size, and set against HSE06's band edges", "program": "VASP 6.6.1, with our DFT code for the band edges and the permittivity, and pydefect 0.10.1 for the correction", "known_error": "This sort of defect wasn't checked systematically, but donors' levels deeper than 0.1 eV were 0.4 eV from measured ones on average, and anion vacancies' 0.6 eV; formation energies were 0.5 eV off for Schottky and Frenkel pairs, nearly all in halides, and a like calculation of neutral oxygen vacancies was 0.8 eV off."}, "notes": ["Charges from +2 to 0 were calculated, in a supercell of 48 atoms whose images lie 10.6 Å apart. There, at one mean-value k-point, away from Γ, VASP relaxed eleven defect structures with PBEsol, and then, with r²SCAN, the best at each charge that the defect held. A relaxation stops, often at its first step in the second functional, once it is predicted to gain under 4 meV more in the first or 8 meV in the second, and that gain is counted. One that runs out of steps may have up to 50 meV left. The size correction (after Kumagai and Oba) uses a static permittivity of 12.2 to 12.4 by axis.", "Only the nearest neighbours are listed, so longer bonds may be left out."], "caution": "Some of these results are doubtful; see the notes after them.", "structure": {"cell": {"a": 4.014, "c": 19.761}, "sites": [["In", "3a", 0, 0, 0], ["Ga", "3a", 0, 0, 0.4997], ["P", "3a", 0, 0, 0.1293], ["P", "3a", 0, 0, 0.6187]], "relaxed_in": "r²SCAN", "starting_structure": "a calculated one from the Materials Project"}, "values": {"host_band_gap_eV": 1.49, "stable_charges": [2, 1, 0], "further_charges_may_be_stable": true, "transition_levels": [{"charges": "+2/+1", "above_valence_band_eV": 0.61, "below_conduction_band_eV": 0.87}, {"charges": "+1/0", "above_valence_band_eV": 0.98, "below_conduction_band_eV": 0.5}], "formation_energy_with_fermi_level_at_valence_band_top_eV": {"+2": -0.11, "+1": 0.5, "0": 1.48}, "formation_energy_with_fermi_level_in_mid_gap_eV": 1.24, "growth_for_these_energies": {"favours_the_defect": "most", "chemical_potentials_from_elements_at_0_K_eV": {"P": 0.0, "In": -0.76}, "in_equilibrium_with": ["the phases into which the crystal would decompose, in its place", "elemental P", "solid InP from the Materials Project"]}, "opposite_growth": {"chemical_potentials_from_elements_at_0_K_eV": {"P": -0.76, "In": 0.0}, "in_equilibrium_with": ["the phases into which the crystal would decompose, in its place", "elemental In", "solid InP from the Materials Project"], "adds_to_formation_energy_eV": 1.51}, "unpaired_electrons": {"+2": 0, "+1": 1, "0": 0}, "capture_of_a_carrier": {"charge_before": 2, "captures": "electron", "zero_phonon_line_eV": 0.87, "relaxation_energy_eV": 0.57, "mean_phonon_energy_meV": 25, "huang_rhys_factor": 23.2, "classical_barrier_to_nonradiative_capture_eV": 0.04, "emission_peak_if_radiative_eV": null, "emission_width_at_300_K_eV": null}}, "ground_state": {"method": "r²SCAN", "program": "our DFT code", "energy_above_hull_meV_per_atom": 42, "magnetic_order": "none"}, "notes_on_the_results": {"notes": ["Aligned by the mean electrostatic potential, HSE06's valence-band top lies 0.25 eV below r²SCAN's, and its conduction-band bottom 0.17 eV above r²SCAN's, whose gap is 1.07 eV with the supercell's settings. Unless it is said below, a deep level stays put while those edges move, so its depth changes by that edge's shift.", "At a charge of +2, it has 4 P at 2.21 to 2.31 Å, where In had 4 P at 2.50 to 2.55 Å. At a charge of +1, with one unpaired electron and 73% of the atoms' spin on two P, it has 3 P at 2.22 Å, where In had 4 P at 2.50 to 2.55 Å (of which 1 P is now 2.76 Å away). At a charge of 0, it has 3 P at 2.19 to 2.22 Å, where In had 4 P at 2.50 to 2.55 Å (of which 1 P is now 3.00 Å away), and lies 0.3 Å off the site.", "These energies put the crystal 42 meV per atom above its competing phases of other formulas, so it is taken as level with them, which narrows the chemical potentials' range or fixes them.", "At a charge of +2 the defect can capture an electron from the conduction-band bottom, which frees 0.87 eV. The atoms then move, by 3.6 amu^½ Å in mass-weighted distance, and give 0.57 eV to phonons, so the emission peaks at 0.30 eV. Of that relaxation, 0.04 eV is the correction for the cell's size, mostly for the ions' polarisation beyond it. The motion and its forces are only those within the cell. By the forces that set off that motion, the phonons' mean energy is 25 meV, and so the Huang–Rhys factor is 23. That makes the band 0.28 eV wide at half its height in the cold, and 0.42 eV at 300 K. The two states' parabolas cross 0.04 eV up, which is the classical barrier to capture without light. Any error in HSE06's gap passes into these energies. Stiff modes rule the phonons' mean energy, so the Huang–Rhys factor is a lower bound. By these energies so much of what the capture frees goes to phonons that it would hardly give light, so its peak and width are only for information. In our tests in GaN, this method's emission peaks were 0.15 to 0.9 eV too low.", "No run was made at a negative charge, since the search stops where PBEsol shows no level of the defect's own for more electrons, so such a state isn't ruled out.", "With the Fermi level less than 0.06 eV above the valence-band top its energy is below zero, so it would form until it had pushed the Fermi level back.", "The remaining notes are on the crystal's structure and ground state.", "Another structure of this formula, one from Alexandria in space group I-42d, lies 30 meV per atom below the crystal.", "At its size, the gap in r²SCAN is typically 20 to 40% too narrow, by our tests, and can be under half the real one."]}, "run_times": {"this_property": ["Our DFT code, r²SCAN single point (4 atoms, 108 k-points): 6 s on 4 vCPUs (AMD EPYC).", "Our DFT code, HSE06 single point with band energies (4 atoms, 196 k-points, bands at 1 k-point): 26 s on 16 vCPUs (AMD EPYC).", "Our DFT code, r²SCAN single point with band energies (4 atoms, 196 k-points, bands at 4 k-points): 5 s on 4 vCPUs (AMD EPYC).", "Our DFT code, r²SCAN DFPT Γ-point phonons, permittivity and Born charges with their ground state (4 atoms, 256 k-points, 864-point k-mesh for the density and further k-points of its own for the field's response): 25 s on 16 vCPUs (AMD EPYC).", "pydefect, finite-size charge corrections, 10 runs: 2 to 3 s each on 4 vCPUs, summing to 22 s.", "Its runs, timed or not, include those on the perfect crystal, and any on an element, but not those behind its hull of competing phases."]}}